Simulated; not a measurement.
{"formula": "C8H7NO4S", "space_group": "P-1", "property": "effective masses", "method": {"name": "r²SCAN+rVV10 without spin–orbit coupling or phonons, as the bare bands' conductivity masses, averaged over each edge's carriers at 300 K", "program": "The DFT code and BoltzTraP2 26.3.1"}, "notes": ["A carrier's mass is the harmonic mean over directions.", "The distance to the next band is the least at one k-point, among the states within 0.1 eV of the edge.", "Coordinates of k are in the reciprocal axes of the conventional cell."], "caution": "The crystal's structure or ground state is in some doubt; see the notes after the results.", "values": {"electron_mass_mₑ": 5.6, "electron_masses_by_direction_mₑ": {"at 18° from the normal to the ac plane": 2.6, "at 18° from c": 12, "at 13° from a": 14}, "electron_density_of_states_mass_mₑ": 8.3, "effective_density_of_conduction_states_at_300_K_per_cm3": 6e+20, "conduction_bottom_at": "near k = (0.39, −0.17, 0.29)", "distance_to_the_next_conduction_band_eV": 0.03, "hole_mass_mₑ": 5.0, "hole_masses_by_direction_mₑ": {"at 6° from b": 2.3, "at 4° from the normal to the bc plane": 7.9, "at 6° from the normal to the ab plane": 26}, "hole_density_of_states_mass_mₑ": 6.1, "effective_density_of_valence_states_at_300_K_per_cm3": 3.7e+20, "valence_top_at": "zone-boundary point k = (0.5, 0, 0)", "distance_to_the_next_valence_band_eV": 0.22}, "structure": {"cell": {"a": 6.928, "b": 7.83, "c": 7.982, "alpha": 73.85, "beta": 85.46, "gamma": 81.56}, "sites": [["C", "2i", 0.0703, 0.2547, 0.1135], ["C", "2i", 0.1211, 0.0584, 0.2011], ["C", "2i", 0.2099, 0.6772, 0.4367], ["C", "2i", 0.2424, 0.4989, 0.5312], ["C", "2i", 0.2612, 0.8111, 0.5041], ["C", "2i", 0.3275, 0.4548, 0.6925], ["C", "2i", 0.3432, 0.7632, 0.6694], ["C", "2i", 0.378, 0.5862, 0.762], ["H", "2i", 0.0124, 1.0058, 0.7747], ["H", "2i", 0.0596, 0.5806, 0.0808], ["H", "2i", 0.1461, 0.7114, 0.3103], ["H", "2i", 0.2198, 0.998, 0.1129], ["H", "2i", 0.2056, 0.3944, 0.4793], ["H", "2i", 0.3807, 0.8659, 0.7234], ["H", "2i", 0.4433, 0.5499, 0.8874], ["O", "2i", 0.0262, 0.7146, 0.029], ["O", "2i", 0.1161, 0.3735, 0.17], ["O", "2i", 0.3047, 0.1553, 0.7377], ["O", "2i", 0.4608, 0.2332, 0.924], ["N", "2i", 0.3671, 0.2697, 0.7903], ["S", "2i", 0.2354, 0.0394, 0.4017]], "relaxed_in": "r²SCAN+rVV10", "starting_structure": "a measured one from the Crystallography Open Database"}, "ground_state": {"method": "r²SCAN+rVV10", "program": "dft", "energy_above_hull_meV_per_atom": 351, "magnetic_order": "none"}, "notes_on_the_results": {"notes": ["The remaining notes are on the crystal's structure and ground state.", "In our tests on crystals of molecules, so narrow a gap in r²SCAN+rVV10 was typically 25 to 40% narrower than HSE06's, which may itself be too narrow."], "on_the_method": {"known_error": "We have no test on crystals of molecules or on bands as narrow as its electrons' and holes', whose masses depend strongly on the functional, and whose real carriers often hop as small polarons."}}, "run_times": {"this_property": ["r²SCAN+rVV10 single point with band energies, 6 runs (42 atoms, 24 k-points): from 6 s (bands at 1 k-point) to 24 s (bands at 320 k-points) on 16 vCPUs (AMD EPYC), summing to 1.8 min.", "BoltzTraP2, band interpolation and Boltzmann transport (42 atoms, 4 bands, 612 irreducible k-points): 5 s on 4 vCPUs (AMD EPYC).", "Together these used 29 vCPU-minutes."]}}